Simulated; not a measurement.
{"material": "amorphous Ge₄₂Ti₂₇Nb₁₉Hf₁₂ oxide", "nominal_atomic_percent": {"Ge": 13.57, "Hf": 3.88, "Nb": 6.14, "O": 67.69, "Ti": 8.72}, "how_its_cells_were_made": "The learned potential PET-MAD-S 1.6 cooled 6 melts of about 100 atoms (starting temperature 3200 to 3900 K) at 71 to 86 K/ps, with its pressure corrected to DFT's, to 45% of their starting temperature, and then to 300 K in a few ps. VASP, in r²SCAN+rVV10 without spin, then relaxed each glass's atoms and volume at 0 K. Springs kept the hot anions from pairing. So fast a quench leaves more disorder than a real glass has, and the composition may really crystallise or unmix.", "cell": "Number 1 of 6. One cell's values scatter about the glass's.", "atoms_in_the_cell": {"Ge": 14, "Hf": 4, "Nb": 6, "O": 69, "Ti": 9}, "structure": {"method": "A learned potential's quench, last relaxed in r²SCAN+rVV10 by our DFT code.", "cubic_cell_side_angstrom": 11.028, "positions_angstrom": {"Ge": [[7.79, 10.62, 3.26], [0.43, 2.03, 3.49], [5.15, 2.26, 7.78], [5.92, 3.49, 10.54], [8.19, 1.13, 0.58], [10.46, 9.13, 4.0], [8.94, 9.59, 6.44], [3.21, 0.62, 3.15], [3.68, 3.71, 3.52], [1.34, 4.42, 1.43], [3.17, 1.91, 10.14], [2.97, 10.81, 5.92], [0.22, 9.59, 9.43], [3.69, 5.16, 7.56]], "Hf": [[9.86, 3.3, 5.63], [9.5, 6.13, 2.67], [7.76, 9.46, 9.61], [0.39, 4.02, 9.11]], "Nb": [[5.03, 10.2, 8.72], [7.24, 1.4, 5.75], [3.52, 6.43, 10.58], [6.3, 4.54, 5.24], [9.42, 6.37, 5.95], [2.02, 7.06, 2.79]], "O": [[7.87, 10.49, 5.4], [4.04, 0.43, 4.69], [6.3, 8.9, 8.34], [2.15, 1.16, 6.6], [4.12, 1.12, 8.83], [4.33, 5.42, 9.17], [1.8, 2.76, 9.56], [5.28, 7.02, 2.39], [0.15, 3.05, 7.25], [2.76, 7.66, 1.21], [5.35, 4.31, 3.68], [3.97, 9.84, 7.03], [0.81, 8.47, 3.14], [7.34, 6.08, 4.89], [3.19, 3.58, 5.17], [2.31, 9.35, 5.24], [2.94, 6.99, 4.35], [3.44, 10.25, 2.15], [9.75, 8.7, 9.7], [3.68, 3.29, 7.61], [2.59, 0.68, 0.17], [2.4, 4.98, 0.13], [7.67, 7.69, 10.65], [0.8, 3.11, 4.9], [5.04, 7.52, 10.91], [0.88, 8.74, 8.06], [7.8, 3.26, 5.09], [8.58, 7.92, 6.77], [8.69, 0.35, 10.1], [1.46, 0.61, 3.57], [9.83, 1.91, 4.06], [6.25, 10.77, 10.03], [4.38, 2.82, 11.0], [10.52, 9.74, 5.65], [9.62, 1.94, 1.09], [7.68, 6.82, 2.26], [9.52, 7.62, 4.17], [6.99, 1.07, 3.91], [10.95, 6.1, 9.07], [5.78, 2.75, 6.14], [1.1, 2.83, 2.1], [10.06, 7.0, 0.91], [9.08, 4.87, 6.94], [3.73, 9.62, 9.94], [1.04, 9.51, 10.96], [5.27, 7.94, 5.15], [5.12, 5.29, 6.48], [8.86, 1.7, 6.8], [8.63, 5.15, 10.39], [5.92, 5.02, 0.34], [0.16, 6.74, 6.37], [7.33, 2.68, 0.26], [3.78, 2.2, 2.64], [0.09, 0.24, 8.86], [2.34, 7.23, 9.52], [9.88, 5.08, 4.51], [6.82, 9.19, 3.32], [1.86, 4.84, 7.67], [8.73, 10.38, 7.96], [6.22, 3.18, 8.84], [9.77, 2.77, 9.42], [6.05, 0.71, 7.29], [8.97, 4.35, 2.05], [7.44, 10.94, 1.52], [9.52, 10.24, 3.04], [0.01, 4.23, 0.17], [3.08, 6.88, 7.09], [0.59, 5.75, 2.42], [2.82, 4.92, 2.59]], "Ti": [[6.4, 6.72, 0.83], [6.39, 7.52, 3.67], [9.59, 1.15, 8.61], [3.62, 8.06, 5.74], [1.19, 6.96, 7.92], [9.24, 3.69, 0.45], [2.74, 9.93, 0.43], [1.95, 2.97, 6.46], [9.43, 6.78, 10.36]]}}, "density": {"method": "The volume that VASP's r²SCAN+rVV10 gave after the learned potential's quench.", "known_error": "It was 4% from the measured density (root mean square) in 45 oxide glasses and dense films.", "g_per_cm3": 4.73}, "thermal_conductivity": {"method": "Calculated by the harmonic theory of Allen and Feldman, in r²SCAN+rVV10 without spin, by our plane-wave PAW DFT code. That relaxed the cell's atoms again at its volume, to 0.003 eV/Å, and found its force constants by perturbation theory, at 500 eV and Γ. They were interpolated to 4×4×4 wavevectors, with the long-ranged forces of the Born charges. A mode's diffusivity sums its couplings to the others by the heat flux, and we gave that sum's delta function a Gaussian's standard deviation of 1.1 meV, which is four spacings of the lower half of the modes. The modes have Bose–Einstein statistics, and the structure is frozen at every temperature. Anharmonicity, the long free paths of sound waves, any electrons' heat and a film's interfaces are left out.", "known_error": "It usually reads low, and it failed its check on films. For about 55 bulk oxide glasses at room temperature, it gave a median 0.8 of the measured value, and 0.65 to 1.1 for eight in ten. About a quarter of those were measured as diffusivities, which we multiplied by our own heat capacities. For 19 oxide and nitride films the median was 0.8 too, but that range was 0.5 to 1.6, and it predicted the changes between one laboratory's films no better than assuming none. In–Zn and In–Ga–Zn oxides read 0.45 to 0.75, and no oxide of Hf or Zr could be checked. Other temperatures are nearly unchecked, and the cold values can be much lower still, as Si₃N₄'s was at 100 K.", "at_300_k_w_per_m_k": 0.741, "along_x_y_and_z_at_300_k_w_per_m_k": [0.705, 0.764, 0.752], "by_temperature_w_per_m_k": {"100 K": 0.385, "150 K": 0.523, "200 K": 0.619, "250 K": 0.689, "300 K": 0.741, "400 K": 0.809, "500 K": 0.849, "600 K": 0.873}}, "dielectric_response": {"method": "Perturbation theory in r²SCAN+rVV10 by our DFT code, on a shifted 2×2×2 mesh, with the ions' part from the harmonic modes at Γ. One soft mode can dominate that part in a cell.", "known_error": "These weren't themselves checked against measurements. In 356 oxide cells both constants were a median 2% above those of a method in VASP, whose static constant erred by about 25% against measured oxides. That one was 1.6 to 1.8 times too high for five of nine films with much La or Zr, and only 0.4 to 0.6 of the four highest measured constants, those of Nb₂O₅, SrTa₂O₆, LaLuO₃ and a bismuth borate.", "electronic_dielectric_constant": 3.94, "static_dielectric_constant": 13.4, "mean_born_charges_e": {"Ge": 3.8, "Hf": 5.0, "Nb": 5.52, "O": -2.17, "Ti": 4.81}}, "run_times": ["r²SCAN+rVV10 relaxation, perturbation theory with a field and Allen–Feldman sums in our DFT code (102 atoms): 586 s on 16 vCPUs (AMD EPYC)."]}